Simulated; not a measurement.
{"formula": "CuBe2GaSe4", "space_group": "I-42m", "property": "band gap's change with temperature", "method": {"name": "the non-adiabatic theory of Allen, Heine and Cardona, with r²SCAN's electrons and harmonic phonons from displaced atoms in a supercell, and a learned potential's thermal expansion", "program": "VASP 6.6.1, with our DFT code for the Born charges, the electronic permittivity and the expansion's effect on the gap; UPET 0.3.1 for the learned potentials; phonopy 4.13.0 to test the phonons; and our own scripts for the force constants, the longest polar waves, Fröhlich's estimate and the expansion", "known_error": "In our tests on tetrahedral group IV, III–V and II–VI semiconductors, 12 slopes near 300 K were typically 12% off measurement, mostly too gentle, and 15 zero-point shifts 40% off (most against the values in Miglio et al., arXiv:2011.12765), mostly too large in size, but other crystals may err far more: in LiH the method missed nearly all of the gap's measured fall from 0 to 300 K."}, "notes": ["Each shift, and each change of the cell, is from the static crystal, whose atoms are at rest. A band edge's shift is positive upward in energy. The edges' wave vectors are the ground state's, and a real or warm crystal may order its valleys otherwise. Excitons, spin–orbit coupling and the phonons' anharmonicity are left out.", "The thermal expansion is by the quasi-harmonic approximation to first order, in the learned potential PET-OMAD, on a structure that the potential relaxed and DFT didn't. Its strains are put on the cell that is given, and DFT gives their effect on the gap.", "Such potentials' expansions are typically 10 to 20% off measurement, and sometimes far more, and they often err on which axis expands more.", "The phonons were calculated in one supercell, of 64 atoms and with one wave vector for its electrons, and interpolated to a mesh of 16×16×16, with a correction for longer polar waves.", "The interpolation has the atoms' dipoles but not their quadrupoles, which overstates the piezoelectric coupling to sound, and can steepen the gap's fall by a few hundredths of a meV/K.", "The real gap of some compounds of Cu widens with warming. If this is such a crystal, even the slope's sign may be wrong. After our tests, and with our DFT code, this method gave PbTe +0.03 meV/K in all and −0.08 at a fixed lattice, against a measured +0.3 to +0.5 (quoted in arXiv:1809.02643).", "Fröhlich's binding, αħω, is what the field of the polar phonons alone would give a carrier at its band edge, and is only for comparison. Its mass is the square of the mean of √m over directions and over the edge's bands, a polar phonon's energy from the edge.", "A band edge's k is in the reciprocal vectors of the cell that is given.", "The gap at 300 K is the ground state's gap plus the shift, so it has that gap's error.", "The remaining notes are on the crystal's structure and ground state.", "r²SCAN puts Cu's and Ag's filled d levels too high, so such a compound's gap is typically 0.6 to 1.1 eV too narrow, and can close."], "values": {"slope_at_300_K_meV_per_K": -0.37, "zero_point_shift_meV": -96, "shift_at_300_K_meV": -167, "change_from_0_to_300_K_meV": -71, "band_gap_at_300_K_in_r²SCAN_eV": 1.84, "by_vibrations_at_a_fixed_lattice": {"slope_at_300_K_meV_per_K": -0.36, "zero_point_shift_meV": -96, "shift_at_300_K_meV": -165}, "by_thermal_expansion": {"slope_at_300_K_meV_per_K": -0.01, "zero_point_shift_meV": 0, "shift_at_300_K_meV": -2}, "valence_edge_at_a_fixed_lattice": {"at": "Γ", "slope_at_300_K_meV_per_K": 0.07, "zero_point_shift_meV": 30, "shift_at_300_K_meV": 43}, "conduction_edge_at_a_fixed_lattice": {"at": "the zone-boundary point k = (0, 0, 1)", "slope_at_300_K_meV_per_K": -0.29, "zero_point_shift_meV": -66, "shift_at_300_K_meV": -123}, "frohlich_coupling": {"hole": 0.51, "electron": 0.42}, "frohlich_binding_meV": {"hole": 23, "electron": 19}, "frohlich_mass_m_e": {"hole": 0.69, "electron": 0.46}, "mean_electronic_permittivity": 7.0, "mean_static_permittivity": 9.2, "mean_polar_phonon_meV": 46, "mean_phonon_meV": 29, "rms_displacement_along_one_axis_pm": {"Be": {"0 K": 7.0, "300 K": 9.9}, "Cu": {"0 K": 4.9, "300 K": 10.8}, "Ga": {"0 K": 4.2, "300 K": 8.7}, "Se": {"0 K": 4.0, "300 K": 8.2}}, "volume_change_in_a_learned_potential_percent": {"0 K": 0.69, "300 K": 1.12}, "axes_change_at_300_K_in_a_learned_potential_percent": {"a": 0.4, "c": 0.31}}, "structure": {"cell": {"a": 5.37, "c": 10.769}, "sites": [["Cu", "2a", 0, 0, 0], ["Be", "4d", 0, 0.5, 0.25], ["Ga", "2b", 0, 0, 0.5], ["Se", "8i", 0.248, 0.248, 0.1355]], "relaxed_in": "r²SCAN", "starting_structure": "a calculated one, made by putting other elements into a structure from the Materials Project or the Crystallography Open Database and relaxing it with the learned potential PET-OMat"}, "ground_state": {"method": "r²SCAN", "program": "our DFT code", "energy_above_hull_meV_per_atom": 26, "band_gap_eV": 2.0, "magnetic_order": "none"}, "notes_on_the_results": {"notes": ["A second learned potential, PET-MAD, gives its own expansion, likewise of a structure that it relaxed, which moves the gap by 0 meV at 0 K and −2 meV at 300 K, with a slope of −0.009 meV/K.", "Halving that mesh moves the shifts at 0 and 300 K by 6 and 0 meV, and the slope by 0.03 meV/K.", "In VASP's runs for the vibrations, the gap between the wave vectors of the ground state's edges is 2.00 eV before any shift."]}, "run_times": {"this_property": ["Our DFT code, r²SCAN single point, 8 runs (8 atoms): from 8 s (5×5×5 k-mesh) to 11 s (245 k-points) on 4 vCPUs (AMD EPYC), summing to 78 s.", "Our DFT code, r²SCAN DFPT permittivity and Born charges with their ground state (8 atoms, 5×5×5 k-mesh, further k-points of its own for the field's response): 24 s on 16 vCPUs (AMD EPYC).", "The learned potential PET-OMAD, relaxation, and quasi-harmonic phonons in supercells (8-atom unit cell): 2.0 min on 4 vCPUs (AMD EPYC).", "Our DFT code, r²SCAN single point with band energies, 7 runs (8 atoms, 75 k-points, bands at 40 k-points): 9 to 11 s each on 4 vCPUs (AMD EPYC), summing to 70 s.", "The learned potential PET-MAD, relaxation, and quasi-harmonic phonons in supercells (8-atom unit cell): 2.5 min on 4 vCPUs (AMD EPYC).", "Our DFT code, r²SCAN single point with band energies, 3 runs (8 atoms, 75 k-points): from 8 s (bands at 14 k-points) to 9 s (bands at 20 k-points) on 4 vCPUs (AMD EPYC), summing to 26 s."]}}